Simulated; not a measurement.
{"formula": "ZrOS", "space_group": "P2_13", "property": "spin–orbit splittings at the band edges", "method": {"name": "r²SCAN with spin–orbit coupling", "program": "dft", "known_error": "In our tests on 11 semiconductors with no atom heavier than tellurium, r²SCAN's split-off energies were typically 5% under the measured ones (in Carrier and Wei, arXiv:cond-mat/0403409), while its gaps are usually too narrow, and its spin splittings have had only one test against measurement (Sakano et al., arXiv:1205.3005)."}, "notes": ["The bands, and so the gap, were made self-consistent with spin–orbit coupling, with no atom moved.", "Coordinates of k are in the reciprocal axes of the conventional cell.", "The remaining notes are on the crystal's structure and ground state.", "The gap in r²SCAN is typically 20 to 30% too narrow, by our tests."], "structure": {"cell": {"a": 5.723}, "sites": [["Zr", "4a", 0.3212, 0.3212, 0.3212], ["O", "4a", 0.905, 0.905, 0.905], ["S", "4a", 0.5821, 0.5821, 0.5821]], "relaxed_in": "r²SCAN", "starting_structure": "a measured one from the Crystallography Open Database"}, "values": {"r²SCAN_gap_without_the_coupling_eV": 2.84, "r²SCAN_gap_with_the_coupling_eV": 2.8, "valence_top_at": "Γ", "conduction_bottom_at": "near k = (0.4, 0.4, 0.39)", "valence_split_off_energy_eV": 0.11, "valence_spin_splitting_meV": 0, "conduction_spin_splitting_meV": 23}, "ground_state": {"method": "r²SCAN", "program": "dft", "energy_above_hull_meV_per_atom": 0, "magnetic_order": "none"}, "notes_on_the_results": {"notes": ["Without the coupling, the valence edge at Γ is a threefold level. With it, the edge there is fourfold, counting spins, and a twofold level lies 111 meV lower, which is the split-off energy.", "Without the coupling, the conduction edge isn't a threefold level that lies clear of the other bands, so it gets no split-off energy.", "Spins at the valence edge: the band's two branches lie within 1 meV of each other. At Γ the level is fourfold, or nearly, so no one Rashba coefficient describes it.", "Spins at the conduction edge: the band's two branches lie 23 meV apart. The edge is a valley away from the k-points at which time reversal makes them meet, so it has no Rashba coefficient.", "The remaining notes are on the crystal's structure and ground state.", "An estimate puts this formula's other structure higher. It rests on a stored DFT result in the DFT code's r²SCAN+rVV10, shifted by a fit to the scale of the DFT code's r²SCAN. Only the shift depends on a structure that a learned potential relaxed."]}, "run_times": {"this_property": ["r²SCAN+SOC single point with band energies (12 atoms, 54 k-points, with a search for the band edges): 86 s on 16 vCPUs (Intel Xeon)."]}}